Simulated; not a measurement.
{"series": "Ca at charge +1 in amorphous films", "what_changes": "the film", "about": "These values are gathered from the members' own records, and the series may have further members that aren't given here. A pair of members is compared in the methods that have both. The methods disagree on it if two put it in opposite orders, each by more than any stated margin, and it's otherwise too close to tell if one is within that margin. Signs are counted likewise. A percentage is null where the mean size is within the margin. Agreement between methods doesn't show that they're right.", "quantities": [{"quantity": "the barrier to moving 10 Å from the lowest site, in eV", "methods_and_checks": ["Plane-wave PAW DFT, at Γ, as means over one to four periodic amorphous cells. The cells were quenched by a learned potential, or built by bond switching with an assumed chemistry and annealed by one, and then relaxed by DFT. r²SCAN found the structures. The other methods are single points at its lowest sites and its one or two highest tops, and may themselves prefer others. DD-PBE0 is PBE0 with 1/ε∞ of exact exchange. The guest is one added atom, and a charge is the whole cell's. The barriers missed their check, as singly charged ions' barriers in SiO₂ and As₂Se₃ were about a quarter too low, and most other films and charges are unchecked. Cells scatter by about 20%, and barriers over 2.8 eV are usually too high, as lower chains are missed."], "members": [{"member": "amorphous SiOₓ with x = 1.5", "note": "r²SCAN's cells give 0.95 and 0.71. Some have doubts on their state or path.", "r²SCAN": 0.83, "r²SCAN+rVV10": 0.83, "PBEsol": 0.79, "HSE06": 0.85, "DD-PBE0": 0.92}, {"member": "hydrogenated amorphous carbon (a-C:H) with 36% H", "note": "r²SCAN's cells give 1.46 and 2.20. Some have doubts on their state or path.", "r²SCAN": 1.83, "r²SCAN+rVV10": 1.82, "PBEsol": 1.78, "HSE06": 1.82, "DD-PBE0": 1.84}], "agreement": {"margin": 0.15, "all methods": {"on_each_member's_sign": {"agree": 2, "disagree": 0}, "on_each_pair's_order": {"agree": 1, "disagree": 0}}, "r²SCAN+rVV10 against r²SCAN": {"on_each_member's_sign": {"agree": 2, "disagree": 0}, "on_each_pair's_order": {"agree": 1, "disagree": 0}, "mean_difference": -0.005, "mean_absolute_difference_as_percent_of_the_mean_size": 0.4, "mean_absolute_difference_in_changes_between_members_as_percent_of_their_mean_size": 1.0}, "PBEsol against r²SCAN": {"on_each_member's_sign": {"agree": 2, "disagree": 0}, "on_each_pair's_order": {"agree": 1, "disagree": 0}, "mean_difference": -0.045, "mean_absolute_difference_as_percent_of_the_mean_size": 3.4, "mean_absolute_difference_in_changes_between_members_as_percent_of_their_mean_size": 1.0}, "HSE06 against r²SCAN": {"on_each_member's_sign": {"agree": 2, "disagree": 0}, "on_each_pair's_order": {"agree": 1, "disagree": 0}, "mean_difference": 0.005, "mean_absolute_difference_as_percent_of_the_mean_size": 1.1, "mean_absolute_difference_in_changes_between_members_as_percent_of_their_mean_size": 3.0}, "DD-PBE0 against r²SCAN": {"on_each_member's_sign": {"agree": 2, "disagree": 0}, "on_each_pair's_order": {"agree": 1, "disagree": 0}, "mean_difference": 0.05, "mean_absolute_difference_as_percent_of_the_mean_size": 3.8, "mean_absolute_difference_in_changes_between_members_as_percent_of_their_mean_size": 8.0}}}]}